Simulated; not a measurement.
{"formula": "CaRuO4", "space_group": "I4_1/amd", "property": "altermagnetism and spin splitting", "method": {"name": "r²SCAN", "program": "dft", "known_error": "Its classing of a given order agreed with a second analysis for all 137 antiferromagnets in our tests, so it is as sure as the calculated order and structure."}, "notes": ["The remaining notes are on the crystal's structure and ground state.", "r²SCAN can choose the wrong magnetic order, or give one to a crystal that really has none."], "caution": "The crystal's structure or ground state is in some doubt; see the notes after the results.", "values": {"is_altermagnet": false, "largest_spin_moment_within_a_sphere_μB": 0.78}, "structure": {"origin_choice": 2, "cell": {"a": 7.367, "c": 6.514}, "sites": [["Ca", "4a", 0, 0.75, 0.125], ["Ru", "4b", 0, 0.25, 0.375], ["O", "16h", 0, 0.0651, 0.2021]], "relaxed_in": "r²SCAN", "starting_structure": "a calculated one from the Alexandria database"}, "ground_state": {"method": "r²SCAN", "program": "dft", "energy_above_hull_meV_per_atom": 57, "magnetic_order": "antiferromagnetic"}, "notes_on_the_results": {"notes": ["In the calculated order, spins are opposed in all of the Ru–Ru pairs at 4.03 Å. The real crystal's pattern can be another.", "It isn't an altermagnet, since an inversion takes one spin's atoms to the other's, which makes the two spins' bands the same at every k-point. None of the orders that were searched is one.", "The remaining notes are on the crystal's structure and ground state.", "Another structure of this formula, one from OQMD in space group Pbcn, lies 53 meV per atom below the crystal.", "Without a U, the gap in r²SCAN of a compound with moments on an open d shell can be several times too narrow.", "The ground state leaves out spin–orbit coupling, which is strong on Ru, and can change or remove the moments, and with them the order and any gap."]}}